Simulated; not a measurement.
{"formula": "Sr2PdGaN", "space_group": "P2_1/m", "property": "plasma frequency and Fermi velocity", "method": {"name": "r²SCAN", "program": "The DFT code and BoltzTraP2 26.3.1", "known_error": "In our tests on 28 metals, its plasma frequencies missed the measured ones by 13% in the median and were mostly too high, most of all in the magnets Fe and FeSn, at 1.7 and 2.6 times the measured."}, "notes": ["BoltzTraP2 interpolated the bands from 5214 irreducible k-points. The sums over the Fermi surface are at 300 K, without spin–orbit coupling. The plasma frequency is Drude's, unscreened. All electrons are taken to have one mean free path λ, which isn't calculated. Correlations that make electrons heavier are left out."], "structure": {"cell": {"a": 6.89, "b": 4.016, "c": 8.807, "beta": 109.5}, "sites": [["Sr", "2e", 0.1805, 0.25, 0.3734], ["Sr", "2e", 0.2053, 0.25, 0.9665], ["Pd", "2e", 0.6817, 0.25, 0.308], ["Ga", "2e", 0.527, 0.25, 0.7433], ["N", "2e", 0.817, 0.25, 0.8331]], "relaxed_in": "r²SCAN", "starting_structure": "a calculated one from the Alexandria database"}, "values": {"plasma_frequency_eV": 2.71, "rms_fermi_velocity_1e5_m_per_s": 4.82, "resistivity_times_mean_free_path_1e-16_ohm_m2": 35.4, "lowest_plasma_frequency_eV": 1.65, "highest_plasma_frequency_eV": 4.06, "resistivity_times_mean_free_path_along_best_axis_1e-16_ohm_m2": 18.4, "resistivity_times_mean_free_path_along_worst_axis_1e-16_ohm_m2": 69.8}, "ground_state": {"method": "r²SCAN", "program": "dft", "energy_above_hull_meV_per_atom": 48, "magnetic_order": "none"}, "notes_on_the_results": {"notes": ["The plasma frequency is 4.06 eV along b, 1.71 at 9° from the normal to the bc plane and 1.65 at 9° from c, with a root mean square of 2.71. On their own k-mesh, these sums have 0.28 states per eV and atom at the Fermi level.", "The resistivity times λ is 18.4 × 10⁻¹⁶ Ω m² along b, 62.7 along a and 69.8 normal to the ab plane, with a harmonic mean of 35.4."]}, "run_times": {"this_property": ["r²SCAN single point with band energies, 11 runs (10 atoms, 200 k-points): from 12 s (bands at 95 k-points) to 46 s (bands at 1,738 k-points) on 16 vCPUs, summing to 4.4 min.", "BoltzTraP2, band interpolation and Boltzmann transport, 4 runs (10 atoms, 4 bands): from 4 s (95 irreducible k-points) to 14 s (1,812 irreducible k-points) on 4 vCPUs (AMD EPYC), summing to 27 s.", "BoltzTraP2, band interpolation and Boltzmann transport (10 atoms, 4 bands, 5,214 irreducible k-points): 71 s on 32 vCPUs (AMD EPYC).", "Together these used 1.8 vCPU-hours."]}}